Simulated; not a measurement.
{"material": "Sn(100) on SnO₂(100) (rutile structure)", "family": "metal films on oxides and halides", "design": {"metal": "Sn(100)", "substrate": "SnO2(100)"}, "interface": "Sn(100) on SnO₂(100) (rutile structure)", "metal_structure": "β-tin", "model": "A clean film on a clean face, at 0 K. It is strained to a common cell with at least six of its atoms to a layer, and never to a smaller one or a multiple of that, even where the two lattices match, so it usually meets the face at many different sites. The work of adhesion is the work to part them, or twice the metal's surface energy if that is less. The contact angle follows from it by the Young–Dupré equation.", "method": "r²SCAN+rVV10 with PAW at 450 eV, in the DFT code. The learned potential PET-MAD searched for the face's reconstruction and the film's placing, and DFT relaxed the lowest that it found, with the ceramic's lower half held and the film's outer layers rigid. There is no dipole correction. Each material's crystal and surface energy, and an insulator's band edges, were calculated once beforehand, and aren't among this design's timed runs.", "check_against_measurements": {"summary": "The work of adhesion was compared with published wetting, mostly read at second hand (Harding 1970, Ogino 1973, Li 1992, Gladkikh 2015, and others). Nearly all is of liquid drops, whose works were divided by 0.78, the median ratio of the liquids' measured tensions to the calculated surface energies. On 46 pairs, changes were 0.73 J/m² off, against 0.84 for predicting none, but changes of substrate alone were no better than predicting none, and Fe, Co and Ni on silica came out about 1 J/m² too low. So the least change is supported only for a change of metal. A single contact angle, fitted to all pairs, does better, at 0.60. Pairs that reacted in the laboratory were left out, though some are allowed here, such as Ti on MgO. The angle was not scored, and the height and the barrier are unchecked. Three pairs that were found later, on Y₂O₃ and BaTiO₃, were missed by 0.4 to 0.6 J/m², and leave those figures nearly as they are. Only 16 of the listed crystals were compared, so the rest are unchecked, as are films of Sb, Bi and compounds.", "properties": {"work of adhesion": {"bar": "missed, with an error in a change of 0.73 J/m² where at most 0.45 was allowed, and 73% of signs right where 80% were needed", "least_change_taken_as_resolved": "0.8 J/m²"}}, "failed": {"a work of adhesion's change between two substrates": "an error in a change of 0.68 J/m², against a bar of 0.45 and 0.60 for predicting no change"}}, "warnings": ["A barrier below about 1 eV may be no barrier at all, since r²SCAN's Fermi level stops near its own conduction edge, which lies up to 0.8 eV below HSE06's."], "caution": "Some of these results are doubtful; see the notes after them.", "work_of_adhesion_J_per_m2": 0.79, "work_to_part_J_per_m2": 0.79, "work_to_part_before_sides_relax_J_per_m2": 1.45, "work_to_part_by_PET_MAD_J_per_m2": 0.55, "given_back_as_sides_relax_J_per_m2": {"film": 0.09, "ceramic": 0.57}, "contact_angle_degrees": 71, "metal_surface_energy_J_per_m2": 0.59, "ceramic_surface_energy_mean_of_both_faces_J_per_m2": 1.69, "first_layer_above_highest_ceramic_atom_angstrom": 2.17, "first_layer_to_nearest_ceramic_atom": {"Sn–O": {"least_angstrom": 2.11, "mean_angstrom": 2.75, "film_atoms": 10, "film_atoms_near_the_least": 5, "near_means_within_angstrom": 0.35}, "Sn–Sn": {"least_angstrom": 3.19, "mean_angstrom": 3.77, "film_atoms": 10, "film_atoms_near_the_least": 1, "near_means_within_angstrom": 0.35}}, "in_the_top_angstrom_of_a_cell_of_the_bare_face": "1 O", "area_angstrom2": 91.0, "film_principal_strains": [0.0206, -0.0361], "angle_as_laid_between_film_shortest_in_plane_bond_and_face_shortest_repeat_degrees": 40.3, "k_mesh": [5, 2, 1], "electron_barrier_with_HSE06_edges_eV": -0.76, "ceramic_HSE06_gap_on_its_mesh_eV": 2.92, "barrier_range_over_the_middle_atoms_eV": 0.49, "barrier_definition": "The bulk's HSE06 conduction edge, lined up on the electrostatic potential at the slab's middle atoms, less the slab's r²SCAN+rVV10 Fermi level. The range is the span of those atoms' line-ups. That span is between single sites of a thin, relaxed slab, and isn't the mean's error. In 173 test designs the innermost atoms alone moved the mean by at most about 0.25 eV.", "bulk_HSE06_and_r2SCAN_edges_seconds_on_16_CPUs": 33, "structure_relaxed_by_PET_MAD": {"cell_angstrom": [[-4.746, 3.197, 0.0], [-9.492, -12.79, 0.0], [0.0, 0.0, 31.645]], "elements": ["O", "O", "O", "O", "O", "O", "Sn", "Sn", "Sn", "Sn", "Sn", "Sn", "O", "O", "O", "O", "O", "O", "O", "O", "O", "O", "O", "O", "Sn", "Sn", "Sn", "Sn", "Sn", "Sn", "O", "O", "O", "O", "O", "O", "O", "O", "O", "O", "O", "O", "Sn", "Sn", "Sn", "Sn", "Sn", "Sn", "O", "O", "O", "O", "O", "O", "O", "O", "O", "O", "O", "O", "Sn", "Sn", "Sn", "Sn", "Sn", "Sn", "O", "O", "O", "O", "O", "O", "Sn", "Sn", "Sn", "Sn", "Sn", "Sn", "Sn", "Sn", "Sn", "Sn", "Sn", "Sn", "Sn", "Sn", "Sn", "Sn", "Sn", "Sn", "Sn", "Sn", "Sn", "Sn", "Sn", "Sn", "Sn", "Sn", "Sn", "Sn", "Sn", "Sn", "Sn", "Sn", "Sn", "Sn", "Sn", "Sn", "Sn", "Sn", "Sn", "Sn"], "positions_angstrom": [[-8.82, -11.191, 5.5], [-8.82, -4.796, 5.5], [-8.82, -7.993, 5.5], [-4.074, -4.796, 5.5], [-4.074, 1.599, 5.5], [-4.074, -1.598, 5.5], [-9.429, -9.592, 6.531], [-9.429, -3.197, 6.531], [-9.429, -6.394, 6.531], [-4.683, -3.197, 6.531], [-14.175, -9.592, 6.531], [-4.683, 0.0, 6.531], [-10.537, -7.993, 7.392], [-5.791, -4.796, 7.392], [-10.537, -4.796, 7.392], [-5.791, -1.598, 7.392], [-10.537, -11.191, 7.392], [-5.791, 1.599, 7.392], [-12.835, -9.592, 8.046], [-8.089, -6.395, 8.046], [-8.089, -9.592, 8.046], [-8.089, -3.197, 8.046], [-3.343, 0.0, 8.046], [-3.343, -3.197, 8.046], [-11.866, -7.994, 8.936], [-7.12, -4.796, 8.936], [-7.12, -7.994, 8.936], [-7.12, -1.599, 8.936], [-2.374, 1.599, 8.936], [-2.374, -1.599, 8.936], [-10.943, -9.592, 9.857], [-6.197, -6.395, 9.857], [-10.943, -6.395, 9.857], [-6.197, -3.197, 9.857], [-1.451, -0.0, 9.857], [-6.197, -0.0, 9.857], [-8.537, -11.194, 10.454], [-8.55, -4.784, 10.49], [-8.522, -7.959, 10.502], [-3.783, -4.816, 10.473], [-3.787, 1.579, 10.453], [-3.772, -1.597, 10.462], [-9.448, -9.587, 11.32], [-4.818, -6.41, 11.344], [-9.511, -6.367, 11.396], [-4.76, -3.204, 11.258], [-0.005, -0.005, 11.265], [-4.761, -0.008, 11.277], [-10.409, -8.044, 12.275], [-5.72, -4.742, 12.215], [-10.489, -4.785, 12.364], [-5.713, -1.588, 12.206], [-10.423, -11.222, 12.273], [-5.696, 1.598, 12.226], [-12.894, -9.672, 12.808], [-8.13, -6.288, 12.986], [-8.139, -9.694, 12.956], [-8.172, -3.125, 12.881], [-3.455, -0.043, 12.898], [-3.502, -3.156, 12.888], [-11.868, -8.105, 13.662], [-7.094, -4.679, 13.683], [-7.144, -7.977, 14.01], [-7.13, -1.516, 13.619], [-11.872, -11.27, 13.65], [-2.347, -1.626, 13.656], [-11.533, -9.772, 14.936], [-6.062, -5.88, 14.868], [-10.928, -6.937, 14.934], [-6.599, -2.993, 14.885], [-1.783, -0.069, 14.847], [-6.471, 0.019, 14.756], [-8.257, 0.059, 17.283], [-10.416, -2.434, 16.9], [-12.434, -4.82, 17.196], [-14.01, -7.534, 17.337], [-16.034, -9.98, 17.106], [-6.491, -2.523, 17.058], [-8.64, -4.839, 17.364], [-10.612, -7.236, 16.956], [-12.166, -9.938, 17.142], [-14.294, -12.531, 17.288], [-5.091, -0.158, 20.218], [-6.993, -2.7, 20.291], [-8.966, -5.25, 20.21], [-10.791, -7.811, 20.309], [-12.692, -10.393, 20.285], [-8.063, 0.558, 20.2], [-9.986, -2.008, 20.293], [-11.935, -4.524, 20.24], [-13.759, -7.108, 20.208], [-15.67, -9.682, 20.305], [-8.485, 0.055, 23.212], [-10.383, -2.503, 23.212], [-12.282, -5.061, 23.212], [-14.18, -7.619, 23.212], [-16.078, -10.177, 23.212], [-6.586, -2.184, 23.212], [-8.485, -4.741, 23.212], [-10.383, -7.299, 23.212], [-12.282, -9.857, 23.212], [-14.18, -12.415, 23.212], [-5.163, -0.265, 26.146], [-7.061, -2.823, 26.146], [-8.959, -5.381, 26.146], [-10.858, -7.939, 26.146], [-12.756, -10.497, 26.146], [-8.01, 0.694, 26.146], [-9.909, -1.864, 26.146], [-11.807, -4.422, 26.146], [-13.705, -6.98, 26.146], [-15.604, -9.538, 26.146]]}, "structure_relaxed_by_DFT": {"cell_angstrom": [[-4.746, 3.197, 0.0], [-9.492, -12.79, 0.0], [0.0, 0.0, 31.645]], "elements": ["O", "O", "O", "O", "O", "O", "Sn", "Sn", "Sn", "Sn", "Sn", "Sn", "O", "O", "O", "O", "O", "O", "O", "O", "O", "O", "O", "O", "Sn", "Sn", "Sn", "Sn", "Sn", "Sn", "O", "O", "O", "O", "O", "O", "O", "O", "O", "O", "O", "O", "Sn", "Sn", "Sn", "Sn", "Sn", "Sn", "O", "O", "O", "O", "O", "O", "O", "O", "O", "O", "O", "O", "Sn", "Sn", "Sn", "Sn", "Sn", "Sn", "O", "O", "O", "O", "O", "O", "Sn", "Sn", "Sn", "Sn", "Sn", "Sn", "Sn", "Sn", "Sn", "Sn", "Sn", "Sn", "Sn", "Sn", "Sn", "Sn", "Sn", "Sn", "Sn", "Sn", "Sn", "Sn", "Sn", "Sn", "Sn", "Sn", "Sn", "Sn", "Sn", "Sn", "Sn", "Sn", "Sn", "Sn", "Sn", "Sn", "Sn", "Sn", "Sn", "Sn"], "positions_angstrom": [[-8.82, -11.191, 5.5], [-8.82, -4.796, 5.5], [-8.82, -7.993, 5.5], [-4.074, -4.796, 5.5], [-4.074, 1.599, 5.5], [-4.074, -1.598, 5.5], [-9.429, -9.592, 6.531], [-9.429, -3.197, 6.531], [-9.429, -6.394, 6.531], [-4.683, -3.197, 6.531], [-14.175, -9.592, 6.531], [-4.683, 0.0, 6.531], [-10.537, -7.993, 7.392], [-5.791, -4.796, 7.392], [-10.537, -4.796, 7.392], [-5.791, -1.598, 7.392], [-10.537, -11.191, 7.392], [-5.791, 1.599, 7.392], [-12.835, -9.592, 8.046], [-8.089, -6.395, 8.046], [-8.089, -9.592, 8.046], [-8.089, -3.197, 8.046], [-3.343, 0.0, 8.046], [-3.343, -3.197, 8.046], [-11.866, -7.994, 8.936], [-7.12, -4.796, 8.936], [-7.12, -7.994, 8.936], [-7.12, -1.599, 8.936], [-2.374, 1.599, 8.936], [-2.374, -1.599, 8.936], [-10.943, -9.592, 9.857], [-6.197, -6.395, 9.857], [-10.943, -6.395, 9.857], [-6.197, -3.197, 9.857], [-1.451, 0.0, 9.857], [-6.197, 0.0, 9.857], [-8.556, -11.191, 10.413], [-8.569, -4.789, 10.448], [-8.535, -7.967, 10.464], [-3.804, -4.818, 10.433], [-3.806, 1.583, 10.41], [-3.789, -1.598, 10.424], [-9.446, -9.59, 11.331], [-4.81, -6.41, 11.356], [-9.498, -6.371, 11.403], [-4.752, -3.205, 11.271], [-0.003, -0.003, 11.276], [-4.753, -0.005, 11.292], [-10.429, -8.039, 12.244], [-5.736, -4.747, 12.198], [-10.486, -4.792, 12.353], [-5.72, -1.596, 12.183], [-10.437, -11.21, 12.25], [-5.717, 1.601, 12.197], [-12.888, -9.658, 12.793], [-8.115, -6.31, 12.967], [-8.138, -9.678, 12.948], [-8.156, -3.138, 12.864], [-3.443, -0.032, 12.892], [-3.479, -3.171, 12.883], [-11.859, -8.086, 13.664], [-7.085, -4.701, 13.698], [-7.101, -7.981, 14.019], [-7.102, -1.534, 13.631], [-11.859, -11.254, 13.667], [-2.332, -1.622, 13.67], [-11.487, -9.72, 14.906], [-6.009, -5.97, 14.791], [-10.868, -6.844, 14.847], [-6.524, -3.025, 14.851], [-1.683, -0.053, 14.803], [-6.369, 0.011, 14.696], [-8.246, 0.032, 17.114], [-10.436, -2.488, 16.866], [-12.439, -4.872, 17.155], [-14.01, -7.544, 17.172], [-15.985, -10.042, 17.057], [-6.424, -2.453, 17.056], [-8.602, -4.799, 17.2], [-10.541, -7.136, 16.906], [-12.094, -9.832, 17.179], [-14.193, -12.473, 17.093], [-5.112, -0.208, 20.021], [-7.037, -2.739, 20.096], [-9.008, -5.276, 20.04], [-10.846, -7.854, 20.112], [-12.729, -10.447, 20.112], [-8.058, 0.562, 20.034], [-10.003, -1.994, 20.085], [-11.952, -4.494, 20.102], [-13.789, -7.089, 20.052], [-15.665, -9.66, 20.112], [-8.503, 0.053, 23.062], [-10.402, -2.505, 23.062], [-12.3, -5.063, 23.062], [-14.199, -7.621, 23.062], [-16.097, -10.179, 23.062], [-6.605, -2.186, 23.062], [-8.504, -4.744, 23.062], [-10.402, -7.302, 23.062], [-12.3, -9.86, 23.062], [-14.199, -12.418, 23.062], [-5.181, -0.267, 25.996], [-7.08, -2.825, 25.996], [-8.978, -5.383, 25.996], [-10.876, -7.941, 25.996], [-12.775, -10.499, 25.996], [-8.029, 0.692, 25.996], [-9.927, -1.866, 25.996], [-11.826, -4.424, 25.996], [-13.724, -6.982, 25.996], [-15.622, -9.54, 25.996]]}, "notes_on_the_results": {"known_limit": "The size of a negative barrier is unsure. Such a value says only that this method finds no barrier, with r²SCAN+rVV10's Fermi level above even HSE06's bulk conduction edge. Electrons can then enter the ceramic and bend its bands over 1 to 3 nm, so the value depends on the depth at which it's read, which here is the middle of a thin slab. On TiO₂ and titanates, and less so on NaTaO₃ and WO₃, a negative value may come more from the line-up than from bending, as it depends on which atoms place the edge. Which atoms place the edge correctly wasn't established."}, "run_times": ["search of a film's placings with PET-MAD (112 atoms): 61 s on 16 vCPUs (AMD EPYC).", "r²SCAN+rVV10 relaxation of a slab, 5 runs (40 to 112 atoms): 56 to 434 s each on 16 vCPUs (AMD EPYC, Intel Xeon).", "r²SCAN+rVV10 levels of a slab (112 atoms): 132 s on 16 vCPUs (Intel Xeon)."]}